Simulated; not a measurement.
{"formula": "CrCo2", "space_group": "Cmcm", "property": "relaxed structure and formation energy", "method": {"name": "r²SCAN", "program": "dft", "known_error": "On magnetic metals in our tests, it missed measured formation enthalpies by 0.08 eV per atom and volumes by 2% on average. Its competing phases and elements may have used any of our builds. Put on one zero, their energies agreed within 0.13 meV per atom in nine of ten, but about one magnetic run in fifty ended in another state."}, "notes": ["A learned potential took the relaxation's first steps, and DFT finished it. No distortion of lower symmetry was looked for, except any that an order of spins or orbitals brings, so the crystal may be unstable against one.", "The hull is built from a list of measured and predicted phases of these elements, in the same method. Most of those were relaxed by a learned potential and then loosely by DFT, which in a few left the potential's cell as it was.", "In our tests the cohesive energies of 22 transition metals missed by 0.4 eV per atom on average, and a compound carries its elements' errors in proportion.", "The states at the Fermi level are averaged over about 0.1 eV.", "A label such as Co1 counts that element's sites, in the structure's order.", "r²SCAN puts the magnetic metals Cr, Fe and Co too low in energy beside many of their compounds, so one that has been made can seem unstable, most of all where that element is among its competing phases. In our tests, the formation energies of CoSb, Co₂P, Zr₂Co, HfCo₂, FeGe, FeSi and Cr₃Si lay about 0.1 to 0.2 eV per atom above measured ones, but those of Pt's alloys with Cr or Fe (CrPt₃, FePt, FePt₃ and Fe₃Pt) lay about as far below.", "r²SCAN can give a metal moments that are too large, or that the real one lacks, and can choose the wrong order."], "caution": "Some of these results are doubtful; see the notes after them.", "values": {"formation_energy_eV_per_atom": 0.242, "energy_above_hull_meV_per_atom": 242, "cohesive_energy_eV_per_atom": 4.07, "band_gap_eV": 0.0, "states_at_fermi_level_per_eV_per_atom": 0.66, "unenhanced_sommerfeld_coefficient_mJ_per_K2_per_mol_of_atoms": 1.56, "density_g_per_cm3": 8.5, "volume_Å3_per_atom": 11.07, "magnetic_order": "antiferromagnetic", "kind_of_order_is_decided_in_this_method": true, "net_moment_μB_per_formula_unit": 0.0, "dimensions_of_bonding": 3, "is_polar": false, "nearest_neighbours_Å": {"Cr–Co": 2.46, "Co–Co": 2.48}, "neighbours": {"Cr": "10 Co at 2.46 to 2.53 Å and 2 Cr at 2.56 Å [anticuboctahedron]", "Co1": "6 Cr (2 at 2.46 and 4 at 2.48 Å) and 6 Co (2 at 2.48, 2 at 2.51 and 2 at 2.56 Å) [anticuboctahedron]", "Co2": "8 Co (6 at 2.48 and 2 at 2.56 Å) and 4 Cr (2 at 2.51 and 2 at 2.53 Å) [anticuboctahedron]"}, "lowest_mixture_of_other_formulas": [{"formula": "Co", "share_of_atoms": 0.667}, {"formula": "Cr", "share_of_atoms": 0.333}], "energy_above_that_mixture_meV_per_atom": 242}, "structure": {"cell": {"a": 2.562, "b": 12.79, "c": 4.053}, "sites": [["Cr", "4c", 0, 0.1065, 0.25], ["Co", "4c", 0, 0.4419, 0.25], ["Co", "4c", 0, 0.7755, 0.25]], "relaxed_in": "r²SCAN", "before_relaxation": {"source": "a calculated one from the Alexandria database", "space_group": "Cmcm", "cell": {"a": 2.479, "b": 12.995, "c": 3.99}, "sites": [["Cr", "4c", 0, 0.1113, 0.25], ["Co", "4c", 0, 0.4447, 0.25], ["Co", "4c", 0, 0.7786, 0.25]]}}, "notes_on_the_results": {"notes": ["The formation energy is relative to antiferromagnetic bcc Cr and ferromagnetic fcc Co (lower in r²SCAN than its usual form).", "Learned potentials relaxed some other structures of this formula and put them higher, and DFT didn't calculate them, so one may still be lower. The nearest is in space group Immm, and is estimated to lie about 10 meV per atom higher.", "The relaxed crystal is itself among the listed phases, one from Alexandria.", "In its magnetic order, a distortion strains the crystal by up to 0.3% and shifts atoms by up to 0.07 Å, which is averaged out in the structure that is given."]}, "run_times": {"relaxation_and_ground_state": ["The learned potential PET-OMat, first guess at the structure, which DFT may not use (6 atoms): 13 s on 4 vCPUs (Intel Xeon).", "r²SCAN single point (6 atoms, 162 k-points, spin-polarised): 27 s on 4 vCPUs (AMD EPYC).", "r²SCAN single point, 2 runs (6 atoms, 864 k-points, spin-polarised, light settings): 72 to 84 s each on 16 vCPUs (AMD EPYC).", "r²SCAN relaxation (6 atoms, 630 k-points, spin-polarised, 7 steps): 29 s on 4 vCPUs (AMD EPYC).", "r²SCAN relaxation, 5 runs (spin-polarised): from 20 s (6 atoms, 480 k-points, 12 steps) to 43 s (12 atoms, 288 k-points, 9 steps) on 16 vCPUs (AMD EPYC), summing to 2.6 min.", "r²SCAN single point, 26 runs (6 atoms): from 11 s (864 k-points, light settings) to 49 s (864 k-points, spin-polarised, light settings) on 4 vCPUs, summing to 11 min.", "r²SCAN single point, 28 runs (12 atoms, spin-polarised): from 12 s (400 k-points, light settings) to 48 s (486 k-points, light settings) on 16 vCPUs (AMD EPYC), summing to 8.4 min.", "r²SCAN single point, with its SCF unconverged (6 atoms, 864 k-points, spin-polarised, light settings): 4.9 min on 4 vCPUs (AMD EPYC).", "r²SCAN single point with band energies (12 atoms, 640 k-points, bands at 465 k-points, spin-polarised): 42 s on 16 vCPUs (AMD EPYC).", "Together these used 5.0 vCPU-hours."]}}